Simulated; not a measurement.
{"title": "H₂O breaking the Si–Si back bond of (*Ge)(*Si)Si(OH)₂, with a second H₂O as the proton's relay, on Si₀.₅Ge₀.₅(100)-(2×1), with one H on each dimer atom (after 1 H₂O), at site 2", "sort": "cleavage of a back bond", "process": "chemical etching, by neutral molecules or atoms in a vacuum, with no ions, light or solvent", "equation": "(*Ge)(*Si)Si(OH)₂ + H₂O(g) + H₂O(g) → (*Ge)Si(OH)₃ + *SiH + H₂O(g)", "notation": "A star marks an atom that is bound to the rest of the solid, a dot a dangling bond, and (g) one molecule or atom in the gas.", "surface": "Si₀.₅Ge₀.₅(100)-(2×1), with one H on each dimer atom. On the reacting Si atom, OH took the place of H. The surface had already been through (*Ge)(*GeH)(*Si)Si(OH) + H₂O(g) → (*Ge)(*Si)Si(OH)₂ + *GeH₂. Each earlier step gave the lowest such product that a search found, whatever its barrier.", "molecules": ["H₂O, water"], "series": [{"series": "A molecule breaks one of a surface atom's bonds (the etchant: H₂O; the surface: Si₀.₅Ge₀.₅(100)-(2×1), with one H on each dimer atom; the site: 2; the bond: to *Si (a back bond); the atom's end groups: (OH)₂; the atom's bonds to the solid: 2; the earlier steps: 1 × H₂O)", "what_changes": "the proton's relay", "here": "H₂O"}, {"series": "A molecule breaks one of a surface atom's bonds (the etchant: H₂O; the proton's relay: H₂O; the surface: Si₀.₅Ge₀.₅(100)-(2×1), with one H on each dimer atom; the site: 2; the atom's end groups: (OH)₂; the atom's bonds to the solid: 2; the earlier steps: 1 × H₂O; the kind of bond: one to the solid)", "what_changes": "the bond", "here": "to *Si (a back bond)"}, {"series": "A molecule breaks one of a surface atom's bonds (the etchant: H₂O; the proton's relay: H₂O; the atom's end groups: (OH)₂; the atom's bonds to the solid: 2; the earlier steps: 1 × H₂O; the kind of bond: one to the solid)", "what_changes": "the surface and its site, and where an atom has unlike bonds the one that breaks", "here": "Si₀.₅Ge₀.₅(100)-(2×1), with one H on each dimer atom; site 2; (*Ge)(*Si)Si(OH)₂; bond to *Si (a back bond)"}, {"series": "A molecule breaks one of a surface atom's bonds (the etchant: H₂O; the proton's relay: H₂O; the surface: Si₀.₅Ge₀.₅(100)-(2×1), with one H on each dimer atom; the site: 2; the atom's end groups at first: (OH); the kind of bond: one to the solid; the earlier steps' gas: H₂O)", "what_changes": "the number of earlier steps on that atom, and where an atom has unlike bonds the one that breaks", "here": "1, (*Ge)(*Si)Si(OH)₂, bond to *Si (a back bond)"}], "method": {"slab": "The slab was cut from the bulk crystal, with 7 atomic layers and an H-capped back. The lowest 2 layers and their H are held. For this record DFT relaxed all but the 32 held atoms of the slab's 84 (Ge₂₈Si₂₈H₂₆O₂), in a periodic cell of 11.07 by 11.07 Å at 90° (1.22 nm²) that is 27.5 Å high. The cell's sides and the held atoms' places were set beforehand, with our DFT code, another plane-wave PAW code.", "dft": "Plane-wave PAW DFT in VASP 6.6.1, with a cutoff of 500 eV, a 2×2 mesh of k-points shifted from Γ by 0.5 and 0.5 of a step, Gaussian smearing of 0.01 eV and a dipole correction. Each gas is one molecule in a box, at the same cutoff. The PAW datasets are VASP's Ge_GW, H_GW, O_GW_new and Si, whose projectors are applied in real space on slabs. Structures were converged on r²SCAN+rVV10's own forces, to 0.03 eV/Å unless a doubt says otherwise, by our optimiser, in which a learned potential only chooses the next point. Each energy is then a single point from a fresh start, with its total moment held at a whole number. Where a closed shell on a slab had orbitals that polarise easily, or a narrow gap, a start with opposed moments was tried too, and a triplet if that won, if the gap was narrow or, in r²SCAN+rVV10, if one atom had filled and empty levels close together. A molecule with a small gap was tried at other total moments. Other methods began from r²SCAN+rVV10's moments, and on a slab kept an open shell's total. The lowest state is given, and that search can miss a lower one. The values in HSE06-D3(BJ), rev-vdW-DF2 and RPBE are such single points on r²SCAN+rVV10's structures, and not those methods' own minima or saddles. RPBE has no dispersion term, so can put a state that dispersion binds, as it does a large adsorbed molecule, far too high. Short launches in RPBE start each run, seed its spins, and print the charges of r²SCAN+rVV10's orbitals, which they then hold still. Their energies and forces, of which VASP can warn, aren't used. HSE06's exact exchange is on VASP's coarser grid (PRECFOCK = Fast), which by an estimate puts about 1% of such cases off by 0.02 to 0.05 eV, or over 10% of a small value.", "search": "Paths were searched with the potential PET-MAD (PET-MAD-S 1.6, learned from r²SCAN without spin), with D3(BJ) added. From 1 choice of reacting atoms it relaxed 312 poses with the bonds half made, tried to climb from 31 of them to saddles, and drove the bonds from 30 other starts, and found 3 paths, repeats included. 5 of the lowest paths were then tried in DFT. The record gives one that runs downhill from the gas if there is one, and otherwise the lowest, preferring those without side reactions. Each saddle has a negative curvature in DFT, and was followed down on both sides. A lower path, or another reaction altogether, may exist. Any barrier between the gas and the path's start wasn't searched for in DFT. Beside those counts, a second search from 33 new starts, with another learned potential, offered DFT two further paths. The lowest product was also sought by a second search, from new starts. Adsorbed forms were then sought again, by 236 relaxations on PET-MAD, this time also keeping those in which a proton passes to a base. DFT relaxed none of the new forms.", "clusters": "A value “on a cluster” is the slab's in HSE06-D3(BJ), plus the named method's less HSE06-D3(BJ)'s on H24Ge7O4Si5, which is cut from each structure around the reacting atoms, with H on its 16 cut bonds. A gas is its own cluster. Those runs are PySCF's, all-electron and scalar-relativistic (X2C), with density fitting and no counterpoise correction. The functionals are in x2c-TZVPPall with added diffuse functions, and the VV10 and rVV10 terms are evaluated on densities that were converged without them. Whatever the cluster leaves out, such as most of a molecule's binding by dispersion, stays the hybrid's. As a test of the cut, the change from r²SCAN+rVV10 to HSE06-D3(BJ) in the barrier differs by 0.04 eV between cluster and slab, or 3% of that value. In six steps of deposition, ωB97M-V's values on a cluster lay a mean 0.07 eV (6%) from its values on the whole slab in our DFT code, mostly binding more, and 0.19 eV (25%) for one adsorption.", "zero_point_terms": "They are harmonic, from the vibrations of 17 atoms at and around the reacting bonds, with all the others held. DFT's are from central differences of 0.03 Å, which soften the turning of an X–H, so that a free H₂'s or HF's reads up to about 200i cm⁻¹. "}, "known_errors": ["Where 17 saddles from the same search were set against experiments, mostly for small molecules on silicon and metals, r²SCAN+rVV10's energy from the gas was off by 0.38 eV on average (70% of their mean size), and too low in 16. Against seven measured activation energies of eliminations from silanes, halodisilanes and germanes in the gas, r²SCAN+rVV10 with zero-point terms was off by 0.18 eV on average (8%), and missed our mark on the changes between like reactions (0.28 eV off, or about 100% of their mean size). On those molecules ωB97M-V (7%) and CCSD(T) (5%) met our marks. The highest step of one atom's removal didn't predict the measured activation energies of eight whole etches of Si and SiO₂, and missed our mark. Three of those, all by halogens or their atoms, had a stage for which no path to a stable product was found, and the other five were off by 0.8 eV on average (about 80%). These checks, and any counts of repeated searches, are from calculations in our DFT code, another code. The quickest 26 of 28 steps that were searched afresh in both codes had the same sort of outcome, though in one a search found only a part of the path. Their r²SCAN+rVV10 barriers and other energies differed by a mean 0.018 eV (under 2%), and by at most 0.05 eV but for two reaction energies (0.13 and 0.28 eV), whose searches probably found different products. The other 2 weren't compared.", "In a random 44 steps with a whole barrier, a harder search from another seed moved that by a mean 0.04 eV (3%), and lowered no highest saddle by over 0.05 eV, but in two it found only a barrier 0.3 or 0.5 eV (5 or 48%) higher. Of eight with a partial or stray path, it lowered one by 1.05 eV (75% of those barriers' mean). Of 11 with no barrier, it gave a saddle in one. ", "Energies are electronic ones, extrapolated to no smearing, with no zero-point, thermal or entropy terms and no spin–orbit coupling. They hold for this slab and coverage, and the slab's size wasn't varied for this case.", "A lower adsorbed form may still lie nearby. ", "A surface that earlier steps prepared may not be in its lowest form. "], "doubts": ["The alloy is one random arrangement, with each layer half Ge and every dimer Si–Ge, whereas Ge gathers at a real face.", "Some of these results are doubtful; see the notes after them."], "reacting_bonds": {"mechanism_searched": "The reacting Si atom gains OH, and the Si atom from which it parts gains H. The proton goes by way of a second H₂O, which takes it and gives up one of its own.", "site_and_mechanism": "by a relay", "bonds_to_form": ["Si49–O85", "O88–H86", "Si42–H89"], "bonds_to_break": ["O85–H86", "O88–H89", "Si49–Si42"]}, "outcome": "Two saddles were found on the path. On its path the second molecule reacts by itself, and relays no proton, and the first only takes its place afterwards.", "values": [{"quantity": "barrier, with further reactions", "definition": "The energy of saddle 1 less that of the adsorbed complex. It's the path's largest rise from a minimum to a later saddle. The path itself starts 0.12 eV above the latter, and no barrier between those two was calculated. Another of the path's saddles or minima, which is less sure or has reacted further, would give 1.53 eV in ωB97M-V on a cluster. It isn't that of the equation as written, since other bonds have changed too (in saddle 1, Si49–O88 formed).", "eV": {"r²SCAN+rVV10": 1.48, "HSE06-D3(BJ)": 1.49, "rev-vdW-DF2": 1.44, "RPBE": 1.52, "ωB97M-V on a cluster": 1.46}, "agreement": "The slab's 3 methods with dispersion span 0.05 eV, or 3% of r²SCAN+rVV10's value.", "zero_point_term_to_add_eV": {"r²SCAN+rVV10": -0.04}}, {"quantity": "saddle's energy from the gas, with further reactions", "definition": "The energy of saddle 1 less that of the reactants apart. It's negative where the saddle lies below the gas's level. It isn't that of the equation as written, since other bonds have changed too (in saddle 1, Si49–O88 formed).", "eV": {"r²SCAN+rVV10": 0.42, "HSE06-D3(BJ)": 0.49, "rev-vdW-DF2": 0.44, "RPBE": 1.09, "ωB97M-V on a cluster": 0.5}, "agreement": "The slab's 3 methods with dispersion agree on the sign, and span 0.07 eV, or 17% of r²SCAN+rVV10's value. RPBE, without dispersion, has the same sign as r²SCAN+rVV10.", "zero_point_term_to_add_eV": {"r²SCAN+rVV10": 0.16}}, {"quantity": "reverse barrier, with further reactions", "definition": "The energy of saddle 1 less that of the path's end. It's the largest such rise on the way back from the path's end. It isn't that of the equation as written, since other bonds have changed too (in saddle 1, Si49–O88 formed; in the path's end, Ge41–H90 and Si49–O88 formed, and Ge41–Si49 and O88–H90 parted).", "eV": {"r²SCAN+rVV10": 2.73, "HSE06-D3(BJ)": 2.46, "rev-vdW-DF2": 2.39, "RPBE": 2.58, "ωB97M-V on a cluster": 2.86}, "agreement": "The slab's 3 methods with dispersion span 0.34 eV, or 12% of r²SCAN+rVV10's value.", "zero_point_term_to_add_eV": {"r²SCAN+rVV10": 0.14}}, {"quantity": "largest rise, with further reactions", "definition": "Each method's own largest rise from one state to a later one, between the reactants and the products, among the states that it calculated. In r²SCAN+rVV10 it's from the adsorbed complex to saddle 1. It isn't that of the equation as written, since other bonds have changed too (in saddle 1, Si49–O88 formed).", "eV": {"r²SCAN+rVV10": 1.48, "HSE06-D3(BJ)": 1.49, "rev-vdW-DF2": 1.44, "RPBE": 1.57, "ωB97M-V on a cluster": 1.53}, "agreement": "The slab's 3 methods with dispersion span 0.05 eV, or 3% of r²SCAN+rVV10's value.", "zero_point_term_to_add_eV": {"r²SCAN+rVV10": -0.04}}, {"quantity": "adsorption energy", "definition": "The energy of the adsorbed complex less that of the reactants apart. It's negative where the gas binds, before it reacts. Only places near the reacting sites were searched.", "eV": {"r²SCAN+rVV10": -1.06, "HSE06-D3(BJ)": -1.0, "rev-vdW-DF2": -1.0, "RPBE": -0.43, "ωB97M-V on a cluster": -0.96}, "agreement": "The slab's 3 methods with dispersion agree on the sign, and span 0.06 eV, or 6% of r²SCAN+rVV10's value. RPBE, without dispersion, has the same sign as r²SCAN+rVV10.", "zero_point_term_to_add_eV": {"r²SCAN+rVV10": 0.21}}, {"quantity": "reaction energy", "definition": "The energy of the products apart less that of the reactants apart. It's negative where the step releases energy. The surface after was relaxed from this path's end, and may not be in its lowest form.", "eV": {"r²SCAN+rVV10": -0.88, "HSE06-D3(BJ)": -0.7, "rev-vdW-DF2": -0.72, "RPBE": -0.33, "ωB97M-V on a cluster": -0.92}, "agreement": "The slab's 3 methods with dispersion agree on the sign, and span 0.18 eV, or 20% of r²SCAN+rVV10's value. RPBE, without dispersion, has the same sign as r²SCAN+rVV10.", "zero_point_term_to_add_eV": {"r²SCAN+rVV10": 0.01}}, {"quantity": "reaction energy to the lowest product found", "definition": "The same equation's energy, to the lowest product of a separate search over sites and conformers, which a learned potential proposed and DFT relaxed. No path to that product was calculated. This case's series take this value. Its route or site: by a relay. In it Si42 is bonded to H89, Si37, Si34 and Ge50; Si49 is bonded to O82, O85, O80 and Ge41; O85 is bonded to H87 and Si49; H89 is bonded to Si42.", "eV": {"r²SCAN+rVV10": -0.96, "HSE06-D3(BJ)": -0.79, "rev-vdW-DF2": -0.82, "RPBE": -0.41}, "agreement": "The slab's 3 methods with dispersion agree on the sign, and span 0.17 eV, or 18% of r²SCAN+rVV10's value. RPBE, without dispersion, has the same sign as r²SCAN+rVV10."}, {"quantity": "reaction energy before anything leaves, with further reactions", "definition": "The energy of the path's end less that of the reactants apart. It isn't that of the equation as written, since other bonds have changed too (in the path's end, Ge41–H90 and Si49–O88 formed, and Ge41–Si49 and O88–H90 parted).", "eV": {"r²SCAN+rVV10": -2.31, "HSE06-D3(BJ)": -1.98, "rev-vdW-DF2": -1.95, "RPBE": -1.49, "ωB97M-V on a cluster": -2.36}, "agreement": "The slab's 3 methods with dispersion agree on the sign, and span 0.36 eV, or 16% of r²SCAN+rVV10's value. RPBE, without dispersion, has the same sign as r²SCAN+rVV10.", "zero_point_term_to_add_eV": {"r²SCAN+rVV10": 0.02}}, {"quantity": "desorption energy of what leaves, with further reactions", "definition": "The energy of the products apart less that of the path's end. It includes the surface's relaxation afterwards, and no barrier to it was searched for. It isn't that of the equation as written, since other bonds have changed too (in the path's end, Ge41–H90 and Si49–O88 formed, and Ge41–Si49 and O88–H90 parted).", "eV": {"r²SCAN+rVV10": 1.43, "HSE06-D3(BJ)": 1.28, "rev-vdW-DF2": 1.23, "RPBE": 1.16, "ωB97M-V on a cluster": 1.44}, "agreement": "The slab's 3 methods with dispersion agree on the sign, and span 0.20 eV, or 14% of r²SCAN+rVV10's value. RPBE, without dispersion, has the same sign as r²SCAN+rVV10.", "zero_point_term_to_add_eV": {"r²SCAN+rVV10": -0.01}}], "notes": ["Where two minima follow each other on the path, the saddle between them wasn't located. They can differ in conformation or in bonding.", "No rate is given, since the barrier or the vibrations that were calculated don't support one."], "states": {"about": "All of these are r²SCAN+rVV10's, unless a key names another method. An atom's number is its place in the cell, and a bonded neighbour is any atom within about 1.3 times the sum of the covalent radii, which at a saddle can be a mere contact. Energies count from the surface before the step, with any arriving gas far away. An imaginary wavenumber is from DFT's curvature along a direction that the optimiser's model gave, so its size is roughly a lower limit. Stiff vibrations are the harmonic ones above 1300 cm⁻¹, of the atoms around the reacting bonds alone. A slab's gap and edges are those of the whole thin slab at its k-points, surface states and underside included, so they aren't the material's own. Those points omit Γ, so they can overstate even the slab's gap, and serve only to compare states. Where a molecule has no bound empty level, its LUMO is a state of its box. The dipole is the whole cell's, and is positive where its positive end is on top. Bader's charges are left out where their basins were doubtful, and on a slab with covalent bonds between like atoms, where their signs can mislead. Hirshfeld's are on another scale, and are usually several times smaller. ", "in_order": [{"state": "the surface before the step", "is": "a minimum", "lengths_Å": {"Si49–Si42": 2.36}, "stiff_vibrations_per_cm": [2090, 3655, 3802], "bonded_neighbours_Å": {"Si42": "Si37 2.36, Si49 2.36, Si34 2.38, Ge50 2.41", "Si49": "O82 1.64, O80 1.65, Si42 2.36, Ge41 2.41"}, "hirshfeld_charges_e": {"Si42": -0.01, "Si49": 0.3}, "gap_eV": {"r²SCAN+rVV10": 1.71, "HSE06-D3(BJ)": 2.1}, "band_edges_from_the_vacuum_eV": {"r²SCAN+rVV10": {"highest_filled": -4.96, "lowest_empty": -3.26}, "HSE06-D3(BJ)": {"highest_filled": -5.18, "lowest_empty": -3.08}}, "dipole_e_Å": 0.06}, {"state": "the first arriving gas", "is": "a molecule of H₂O", "lengths_Å": {"O85–H86": 0.96}, "stiff_vibrations_per_cm": [1629, 3778, 3882], "bonded_neighbours_Å": {"O85": "H86 0.96, H87 0.96", "H86": "O85 0.96"}, "hirshfeld_charges_e": {"O85": -0.31, "H86": 0.15}, "homo_lumo_gap_eV": {"r²SCAN+rVV10": 7.19, "HSE06-D3(BJ)": 7.95}}, {"state": "the second arriving gas", "is": "a molecule of H₂O", "lengths_Å": {"O88–H89": 0.96}, "stiff_vibrations_per_cm": [1629, 3778, 3882], "bonded_neighbours_Å": {"O88": "H89 0.96, H90 0.96", "H89": "O88 0.96"}, "hirshfeld_charges_e": {"O88": -0.31, "H89": 0.15}, "homo_lumo_gap_eV": {"r²SCAN+rVV10": 7.19, "HSE06-D3(BJ)": 7.95}}, {"state": "the adsorbed complex", "is": "a minimum off the path, the lowest that was found with the gas whole, which may lie at another site", "energy_eV": -1.06, "lengths_Å": {"O88–H86": 1.75, "O85–H86": 0.99, "O88–H89": 0.98, "O85–H84": 1.68, "H89–O80": 1.82}, "bonded_neighbours_Å": {"O80": "H81 0.96, Si49 1.68", "H84": "O82 0.99", "O85": "H87 0.96, H86 0.99", "H86": "O85 0.99", "O88": "H90 0.96, H89 0.98", "H89": "O88 0.98"}, "hirshfeld_charges_e": {"O80": -0.25, "H84": 0.11, "O85": -0.24, "H86": 0.11, "O88": -0.26, "H89": 0.11}, "gap_eV": {"r²SCAN+rVV10": 1.71, "HSE06-D3(BJ)": 2.11}, "dipole_e_Å": 0.21}, {"state": "the path's start", "is": "a minimum", "energy_eV": -0.94, "lengths_Å": {"Si49–O85": 3.62, "O88–H86": 1.88, "Si42–H89": 5.02, "O85–H86": 0.98, "O88–H89": 0.96, "Si49–Si42": 2.36}}, {"state": "saddle 1", "is": "a saddle", "energy_eV": 0.42, "lengths_Å": {"Si49–O85": 3.42, "O88–H86": 3.59, "Si42–H89": 2.3, "O85–H86": 0.97, "O88–H89": 0.99, "Si49–Si42": 3.2}, "angles_deg": {"H86–O85–Si49": 55, "Si42–Si49–O85": 139, "O85–H86–O88": 98, "H89–O88–H86": 139, "O88–H89–Si42": 132, "Si49–Si42–H89": 48}, "bonded_neighbours_Å": {"Si42": "Si37 2.35, Si34 2.40, Ge50 2.42", "Si49": "O80 1.64, O82 1.64, O88 1.83, Ge41 2.38", "O85": "H87 0.96, H86 0.97", "H86": "O85 0.97", "O88": "H89 0.99, H90 1.00, Si49 1.83", "H89": "O88 0.99"}, "hirshfeld_charges_e": {"Si42": -0.1, "Si49": 0.39, "O85": -0.26, "H86": 0.14, "O88": -0.13, "H89": 0.13}, "gap_eV": {"r²SCAN+rVV10": 1.41, "HSE06-D3(BJ)": 1.77}, "dipole_e_Å": 0.31}, {"state": "intermediate 1", "is": "a minimum", "energy_eV": -1.41, "lengths_Å": {"Si49–O85": 3.44, "O88–H86": 4.19, "Si42–H89": 1.49, "O85–H86": 0.97, "O88–H89": 2.4, "Si49–Si42": 3.83}, "stiff_vibrations_per_cm": [1638, 2094, 2158, 3419, 3637, 3665, 3694, 3838], "bonded_neighbours_Å": {"Si42": "H89 1.49, Si37 2.33, Si34 2.38, Ge50 2.39", "Si49": "O80 1.63, O88 1.64, O82 1.65, Ge41 2.40", "O85": "H87 0.96, H86 0.97", "H86": "O85 0.97", "O88": "H90 0.97, Si49 1.64", "H89": "Si42 1.49"}, "hirshfeld_charges_e": {"Si42": 0.06, "Si49": 0.42, "O85": -0.26, "H86": 0.13, "O88": -0.28, "H89": -0.08}, "gap_eV": {"r²SCAN+rVV10": 1.8, "HSE06-D3(BJ)": 2.2}, "dipole_e_Å": -0.01, "other_bonds_since_the_reactants": "Si49–O88 formed"}, {"state": "intermediate 2", "is": "a minimum", "energy_eV": -1.26, "lengths_Å": {"Si49–O85": 3.2, "O88–H86": 2.36, "Si42–H89": 1.48, "O85–H86": 0.97, "O88–H89": 2.46, "Si49–Si42": 4.02}, "other_bonds_since_the_reactants": "Si49–O88 formed"}, {"state": "saddle 2", "is": "a saddle", "energy_eV": -0.02, "lengths_Å": {"Si49–O85": 1.84, "O88–H86": 1.13, "Si42–H89": 1.49, "O85–H86": 1.33, "O88–H89": 2.41, "Si49–Si42": 4.26}, "angles_deg": {"H86–O85–Si49": 75, "Si42–Si49–O85": 114, "O85–H86–O88": 128, "H89–O88–H86": 149, "O88–H89–Si42": 110, "Si49–Si42–H89": 22}, "imaginary_wavenumber_per_cm": 858, "stiff_vibrations_per_cm": [1386, 2049, 2083, 2184, 3559, 3754, 3758, 3799], "bonded_neighbours_Å": {"Si42": "H89 1.49, Si37 2.33, Si34 2.38, Ge50 2.39", "Si49": "O82 1.64, O80 1.65, O88 1.81, O85 1.84, Ge41 2.53", "O85": "H87 0.96, Si49 1.84", "H86": "O88 1.13", "O88": "H90 0.97, H86 1.13, Si49 1.81", "H89": "Si42 1.49"}, "hirshfeld_charges_e": {"Si42": 0.04, "Si49": 0.45, "O85": -0.26, "H86": 0.13, "O88": -0.17, "H89": -0.09}, "gap_eV": {"r²SCAN+rVV10": 1.76, "HSE06-D3(BJ)": 2.15}, "dipole_e_Å": 0.22}, {"state": "the path's end", "is": "a minimum", "energy_eV": -2.31, "lengths_Å": {"Si49–O85": 1.63, "O88–H86": 0.96, "Si42–H89": 1.48, "O85–H86": 3.11, "O88–H89": 2.79, "Si49–Si42": 5.02}, "stiff_vibrations_per_cm": [2099, 2124, 2202, 3769, 3778, 3818, 3857], "bonded_neighbours_Å": {"Si42": "H89 1.48, Si37 2.35, Si34 2.37, Ge50 2.39", "Si49": "O82 1.63, O85 1.63, O88 1.63, O80 1.64", "O85": "H87 0.96, Si49 1.63", "H86": "O88 0.96", "O88": "H86 0.96, Si49 1.63", "H89": "Si42 1.48"}, "hirshfeld_charges_e": {"Si42": 0.06, "Si49": 0.54, "O85": -0.31, "H86": 0.14, "O88": -0.3, "H89": -0.07}, "gap_eV": {"r²SCAN+rVV10": 1.83, "HSE06-D3(BJ)": 2.23}, "dipole_e_Å": 0.04, "other_bonds_since_the_reactants": "Ge41–H90 and Si49–O88 formed, and Ge41–Si49 and O88–H90 parted"}, {"state": "the surface after the step", "is": "a minimum", "lengths_Å": {"Si49–O85": 1.64, "Si42–H89": 1.49, "Si49–Si42": 3.93}, "stiff_vibrations_per_cm": [2067, 2156, 3713, 3793, 3809], "bonded_neighbours_Å": {"Si42": "H89 1.49, Si37 2.33, Si34 2.37, Ge50 2.39", "Si49": "O82 1.63, O80 1.64, O85 1.64, Ge41 2.40", "O85": "H87 0.96, Si49 1.64", "H89": "Si42 1.49"}, "hirshfeld_charges_e": {"Si42": 0.05, "Si49": 0.42, "O85": -0.28, "H89": -0.09}, "gap_eV": {"r²SCAN+rVV10": 1.8, "HSE06-D3(BJ)": 2.19}, "band_edges_from_the_vacuum_eV": {"r²SCAN+rVV10": {"highest_filled": -5.19, "lowest_empty": -3.4}, "HSE06-D3(BJ)": {"highest_filled": -5.43, "lowest_empty": -3.23}}, "dipole_e_Å": -0.08}, {"state": "the leaving gas", "is": "a molecule of H₂O", "lengths_Å": {"O88–H86": 0.96}, "stiff_vibrations_per_cm": [1630, 3780, 3883], "bonded_neighbours_Å": {"H86": "O88 0.96", "O88": "H86 0.96, H90 0.96"}, "hirshfeld_charges_e": {"H86": 0.15, "O88": -0.31}, "homo_lumo_gap_eV": {"r²SCAN+rVV10": 7.2, "HSE06-D3(BJ)": 7.95}}]}, "structures": {"about": "Positions in Å of the reacting groups and the atoms that hold them, with the vacuum along +z. The minima and saddles are r²SCAN+rVV10's. The slab is periodic in its plane, so two bonded atoms may be printed a cell apart.", "the path's start": "Si34 5.54 8.34 12.63; Si37 8.23 5.50 12.43; Ge41 4.20 4.11 13.97; Si42 6.96 6.88 13.86; Si49 5.48 5.69 15.26; Ge50 8.79 7.80 15.14; O80 4.45 6.82 15.84; O82 6.13 5.03 16.62; O85 3.79 6.45 18.37; H86 4.33 7.26 18.52; H87 4.37 5.72 18.61; O88 5.46 8.58 17.82; H89 5.33 9.54 17.80; H90 5.27 8.28 16.92", "saddle 1": "Si34 5.61 8.26 12.65; Si37 8.22 5.53 12.45; Ge41 4.10 4.08 14.00; Si42 6.86 6.69 13.97; Si49 4.70 5.36 15.92; Ge50 8.74 7.74 15.09; O80 3.27 5.30 16.71; O82 5.82 4.78 16.98; O85 4.18 4.96 19.27; H86 4.99 4.71 18.80; H87 3.95 4.20 19.82; O88 4.83 7.16 16.19; H89 5.43 7.58 15.52; H90 3.98 7.66 16.29", "saddle 2": "Si34 5.53 8.30 12.60; Si37 8.31 5.51 12.34; Ge41 4.13 4.16 14.20; Si42 7.04 6.86 13.75; Si49 4.17 5.27 16.47; Ge50 8.78 7.77 15.11; O80 2.53 5.14 16.36; O82 5.24 4.25 17.20; O85 4.04 6.21 18.04; H86 4.50 7.09 17.16; H87 4.67 5.92 18.71; O88 4.81 6.91 16.09; H89 6.30 5.84 14.53; H90 4.40 7.45 15.38", "the path's end": "Si34 5.54 8.34 12.62; Si37 8.25 5.53 12.41; Ge41 4.09 4.01 13.96; Si42 7.03 6.94 13.84; Si49 4.01 5.67 17.64; Ge50 8.82 7.82 15.15; O80 2.74 5.51 16.61; O82 4.99 4.38 17.74; O85 3.34 5.89 19.11; H86 4.45 7.70 16.83; H87 3.91 5.80 19.87; O88 4.92 6.90 17.09; H89 6.24 6.10 14.77; H90 4.95 4.86 14.92"}, "notes_on_the_results": {"doubts": ["By the path's end, Ge41–H90 and Si49–O88 formed, and Ge41–Si49 and O88–H90 parted too. The equation doesn't show that, and the energies include it.", "Another proposed path, which might be lower, came to nothing in DFT. It reacted in another way first."]}, "run_times": ["relaxations with the learned potential PET-MAD and D3(BJ), 2 runs (81 to 84 atoms): 56 to 186 s each on 8 vCPUs (AMD EPYC).", "search for the lowest product with the learned potential PET-MAD and D3(BJ), 3 runs (84 to 90 atoms): 263 to 516 s each on 16 vCPUs (AMD EPYC).", "search for the step's paths with the learned potential PET-MAD and D3(BJ), 2 runs (90 atoms): 6,480 to 8,560 s each on 16 vCPUs (AMD EPYC).", "starts for a second search with the learned potential PET-MAD and D3(BJ), 2 runs (90 atoms): 170 to 334 s each on 8 vCPUs (AMD EPYC).", "searches for saddles and their ends with a learned potential, and not DFT, 2 runs (90 atoms): 206 to 210 s each on one shared H100.", "first guesses at the step's saddles with the learned potential PET-MAD and D3(BJ) (87 atoms): 329 s on 16 vCPUs (AMD EPYC).", "relaxations with a learned potential, and not DFT (87 atoms): 56 s on one shared H100.", "checks of the proposed structures with the learned potential PET-MAD and D3(BJ) (87 atoms): 25 s on 8 vCPUs (AMD EPYC).", "single points on a second search's paths with the learned potential PET-MAD and D3(BJ) (90 atoms): 358 s on 4 vCPUs (AMD EPYC).", "search for adsorbed complexes with the learned potential PET-MAD and D3(BJ), 2 runs (90 atoms): 682 to 890 s each on 16 vCPUs (AMD EPYC).", "single points of a molecule or a capped cluster in HSE06-D3(BJ), ωB97M-V, r²SCAN+rVV10, in a triple-zeta basis, in PySCF, 7 runs (34 to 40 atoms): 549 to 930 s each on 32 vCPUs (AMD EPYC, Intel Xeon).", "single points of a molecule or a capped cluster in HSE06-D3(BJ), ωB97M-V, r²SCAN+rVV10, in a triple-zeta basis, in PySCF, 2 runs (3 atoms): 8 to 12 s each on 8 vCPUs (AMD EPYC, Intel Xeon)."]}